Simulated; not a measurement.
{"formula": "Y5MgRh4", "space_group": "P4/mmm", "property": "optical response and colour of a metal", "method": {"name": "r²SCAN", "program": "dft", "known_error": "In our tests on 21 metals, its reflectance near 633 nm missed the measured one by 4 percentage points in the median, but by 19 to 28 in copper, TiN and AuAl₂, and in an earlier test by 38 in VN."}, "notes": ["The spectrum is that of independent particles, without local fields or spin–orbit coupling. The free electrons' damping isn't calculated, but taken as 0.1 eV. The transitions between bands are smeared by 0.1 eV, and their lifetimes, which would smooth peaks and dips, are left out.", "A reflectance is a flat surface's at normal incidence, and the colour is that of its mirror reflection in daylight. They and ε are means over polarisations. The film is free-standing and has that mean ε, and the sunlight is AM1.5G. The sphere is far smaller than the wavelength, and a value for a range is a mean over photon energy.", "The lowest plasmon is taken as the first energy at which ε₁ rises through zero with an ε₂ under 2, or under 5 if that zero is sharp. The strongest peak of energy loss can lie far higher. Over 8 eV ε₁ often grazes zero, so the plasmon can be many eV wide, and another zero could have counted. Its energy hasn't been tested against measurement."], "structure": {"cell": {"a": 3.454, "c": 18.034}, "sites": [["Y", "1a", 0, 0, 0], ["Y", "2g", 0, 0, 0.1872], ["Y", "2g", 0, 0, 0.3726], ["Mg", "1d", 0.5, 0.5, 0.5], ["Rh", "2h", 0.5, 0.5, 0.094], ["Rh", "2h", 0.5, 0.5, 0.2841]], "relaxed_in": "r²SCAN", "starting_structure": "a calculated one from the Alexandria database"}, "values": {"unscreened_plasma_energy_of_free_electrons_eV": 3.94, "least_unscreened_plasma_energy_over_polarisations_eV": 3.3, "polarisation_of_plasmon_and_onset": "across c", "lowest_plasmon_eV": 11.31, "interband_onset_eV": null, "reflectance_percent": {"450 nm": 39, "550 nm": 41, "633 nm": 52, "650 nm": 54}, "permittivity_at_633_nm": {"ε1": -4.0, "ε2": 9.3}, "interband_ε2": {"0.5 eV": 76, "0.75 eV": 45, "1 eV": 29, "1.25 eV": 19, "1.5 eV": 14, "2 eV": 8.8, "3 eV": 9.2, "5 eV": 9.0}, "plasmonic_quality_−ε1/ε2_at_633_nm": 0.43, "colour_CIELAB": {"L*": 71, "a*": 7, "b*": 4, "C*": 8}, "sunlight_absorbed_by_an_opaque_piece_percent": 41, "daylight_through_a_10_nm_film_percent": 44, "width_of_hyperbolic_range_eV": 0.0, "absorption_of_a_small_sphere_in_water_um2_per_um3": {"400 to 700 nm": 24, "700 to 1350 nm": 6.9}, "mean_interband_ε2_from_800_to_2500_nm": 33}, "ground_state": {"method": "r²SCAN", "program": "dft", "energy_above_hull_meV_per_atom": 36, "magnetic_order": "none"}, "notes_on_the_results": {"notes": ["The free electrons' plasma energy is 3.94 eV (4.2 across c and 3.3 along c). The plasmon is given for light polarised across c, where the crystal conducts best. That polarisation's ε₁ first rises through zero at 2.18 eV, but with an ε₂ of 8.2 that is too damped to count as a plasmon. The lowest zero that is sharp, or has little loss, is the plasmon at 11.31 eV.", "Up to 8 eV, the mean ε₂ of the transitions between bands has a local peak of 12 at 4.5 eV. For light polarised across c, the ε₂ of the transitions between bands is already over 1 at 0.3 eV, the lowest energy that is looked at, so no onset is given. A clear window, in which it stays under 1 just above the plasmon, is looked for only where the plasmon lies under 5 eV.", "At 633 nm, depending on the polarisation, it reflects 48% across c and 58% along c, a contrast of 10 points.", "The absorption of a small sphere of it in water has no strong, clear peak between 0.5 and 5 eV, but rises to 56 μm² per μm³ by 5 eV. The sphere's plasmon needs ε₁ near −3.5 and a small ε₂.", "From 2.19 eV to 2.54 eV, ε₁ is negative for one polarisation and positive for another, and that is the widest of several such stretches. But to count as hyperbolic it has to be larger in size than ε₂ in both, and no such range is 0.05 eV wide. Within that stretch it comes nearest at 2.32 eV, where ε is 0.97 + 8.9i across c and −1.5 + 8.9i along c."]}, "run_times": {"this_property": ["r²SCAN single point with independent-particle optics (10 atoms, 324 k-points, 162-point k-mesh for the optics, 177 bands, k·p interpolation between the k-points): 2.2 min on 4 vCPUs (AMD EPYC)."]}}